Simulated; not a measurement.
{"property": "adsorption energy", "adsorbate": "O", "adsorbate_name": "oxygen atom", "adsorbate_formula": "O", "surface": "bare amorphous InGaZnO₄", "series": ["Adsorption of single atoms on bare amorphous InGaZnO₄, changing the element", "Adsorption of OHx on bare amorphous InGaZnO₄, changing the number of H"], "definition": "The energy of the slab with one adsorbate, less those of the relaxed clean slab and the free adsorbate, so that a negative one means binding. It has no zero-point, thermal or spin–orbit term.", "method": "Plane-wave PAW DFT, with a dipole correction and Gaussian smearing of 0.01 eV, extrapolated to none. r²SCAN+rVV10 relaxed the slabs at a cutoff of 570 eV with the Γ point. rev-vdW-DF2, RPBE-D3, HSE06-D3 and ωB97M-V are self-consistent single points on those structures, at 510 eV (570 for ωB97M-V). D3 is the dftd3 library's, with zero damping for RPBE and Becke–Johnson damping for HSE06. The free adsorbate is in a box, at Γ. The DFT code's cutoffs are the middle of a smooth edge, and its single points have its search for lower electronic states. The slab's runs have no spin, and that with the adsorbate was tested for a magnetic state.", "slab": "The slab was cut from a glass that the learned potential PET-MAD-S 1.6 quenched from the melt, and that r²SCAN+rVV10 relaxed to zero stress. Its lower part is held, and carries three split water molecules. That potential placed the water, and annealed the slab, and r²SCAN+rVV10 then chose among several forms. Its cell has 51 O, 12 Zn, 12 In, 12 Ga and 6 H, and one adsorbate on one side, which is 0.86 per nm².", "search": "The learned potential PET-MAD with D3 proposed poses from 64 starts and 8 further moves. DFT took a few steps in 20 trials, starting with 0 or 2 unpaired electrons, and went on to relax 4. The search didn't look for reactions with the surface or for sites beneath it, which may lie lower. Starts were put in contact, so a barrier may lie between the gas and a structure here.", "known_errors": "Against 25 measured energies of small molecules on bare MgO, TiO₂ and ZnO, r²SCAN+rVV10 passed our check. It missed them by 0.12 eV on average (20% of their mean), always binding too strongly, and changes between like cases by 0.08 eV (23%). The other methods' errors in the energies were 9% in rev-vdW-DF2, 17% in RPBE-D3, 24% in HSE06-D3 and 19% in ωB97M-V. None of those adsorbates was a radical or a reactive fragment, so this case counts as unchecked. In 76 adsorptions of molecules on silicon and, less often, its oxide and nitride, mostly weak ones, the mean differences from our values corrected to CCSD(T) were 8% (0.05 eV) for r²SCAN+rVV10, 10% for rev-vdW-DF2, 12% for ωB97M-V, 15% for RPBE-D3 and 17% for HSE06-D3. In 70 random cases, two searches that were at least as thorough as this one differed by over 0.05 eV in five (by up to 1.2 eV, or about 50%), and in a sixth only one of them found a minimum with the molecule whole. So a lower structure is missed in a few per cent or more. In 25 cases, 1.3 to 2 times the area moved the energy by 0.02 eV on average (1%), and 0.19 at most. In 27 cases on nine crystalline faces, a slab half as thick again moved it by 0.01 eV on average (1%) and 0.08 at most, but on rutile TiO₂(110) the thickness moved it by up to 0.3 eV (12%). ", "notes": ["This is one patch of 1.2 nm² of one glass, whose sites differ from each other and from other patches'."], "adsorption_energy_eV": {"r²SCAN+rVV10": -2.41, "rev-vdW-DF2": -2.78, "RPBE-D3": -2.51, "HSE06-D3": -2.22, "ωB97M-V": -2.33}, "the_same_from_half_of_O2_eV": {"r²SCAN+rVV10": 0.42, "rev-vdW-DF2": 0.3, "RPBE-D3": 0.38, "HSE06-D3": 0.5, "ωB97M-V": 0.35}, "in_r²SCAN+rVV10": {"geometry": {"about": "A bond here is a distance within 0.4 Å of the sum of two covalent radii, or 0.3 Å with H.", "binding": "It is bonded to 1 In, 1 O and 1 Zn of the surface. Within the slab 1 In–O bond opened.", "bonds_to_the_surface": {"adsorbate O to surface In (which had bonds to 4 O)": {"ang": [2.05], "bond_index_ICOBI": [0.55]}, "adsorbate O to surface O (which had bonds to 1 Ga and 2 In)": {"ang": [1.49], "bond_index_ICOBI": [0.95]}, "adsorbate O to surface Zn (which had bonds to 3 O)": {"ang": [2.13], "bond_index_ICOBI": [0.14]}}, "height_of_its_lowest_O_over_the_outermost_O_ang": -2.84, "largest_move_in_the_slab_but_for_H_ang": {"O": 0.68}, "shortest_distance_to_its_periodic_images_ang": 10.76}, "parts_of_the_energy_eV": {"straining_the_slab": 1.62, "joining_the_two_in_those_shapes": -4.03}, "rVV10's_term_within_the_whole_eV": -0.06, "bader_charges_e": {"net_on_the_adsorbate's_atoms": -0.68, "at_its_closest_bonds_before_and_after": {"surface In (which had bonds to 4 O)": [1.92, 1.94], "surface O (which had bonds to 1 Ga and 2 In)": [-1.31, -0.73], "surface Zn (which had bonds to 3 O)": [1.28, 1.33]}}, "shift_of_the_vacuum_level_on_adsorption_eV": 0.04, "moments_muB": {"free_adsorbate": 2.0, "clean_slab": 0.0, "slab_with_the_adsorbate": 0.0, "of_which_on_the_adsorbate_by_hirshfeld": 0.0}, "vibrations": {"about": "Harmonic and unscaled. The slab is fixed but for atoms bonded to the adsorbate (unless 6.5 or more times as heavy as their partner), so some modes are partly the slab's. The zero-point change is with all of it fixed. The adsorbed list has only modes with over 12% of their kinetic energy on the adsorbate. Modes against the surface are rough, and those under 100 cm⁻¹ aren't listed.", "adsorbed_per_cm": [858], "change_of_zero_point_energy_on_adsorption_eV": 0.08}, "other_relaxed_structures": [{"binding": "It is bonded to 1 Ga and 1 O of the surface. Within the slab 1 Ga–O bond opened.", "closest_bonds": ["adsorbate O to surface Ga (which had bonds to 4 O), 1.82 Å", "adsorbate O to surface O (which had bonds to 2 Ga), 1.49 Å"], "energy_from_the_same_zero_eV": -2.36}], "structure": {"about": "In Å, from the slab's nearest atom, with z along the outward normal.", "cell_ang": [[10.829, 0.0, 0.0], [0.318, 10.751, 0.0], [0.0, 0.0, 28.0]], "adsorbate": ["O 0.76 1.27 -0.22"], "nearest_atoms_of_the_slab": ["O 0.00 0.00 0.00", "In 1.85 0.96 -1.93", "Zn 0.17 3.13 0.64", "Ga -1.06 0.38 1.60", "O -1.19 2.23 1.62", "O 1.76 4.10 0.53", "O 2.65 2.88 -2.20", "In 1.11 -1.56 1.33", "O -1.03 1.00 -2.91", "O 3.63 0.04 -1.49", "O 3.04 -1.12 1.30", "Zn 3.23 3.93 -0.65", "O -0.26 -0.82 2.62", "O 1.56 0.68 -3.90"]}}, "orbital_levels_from_the_vacuum_eV": {"about": "A thin slab's edges differ from a thick crystal's, and may be those of either face. An empty level within 1.2 eV of the vacuum is left out.", "r²SCAN+rVV10": {"clean_slab_over_the_whole_zone": {"highest_filled": -7.22, "lowest_empty": -5.28}, "free_adsorbate": {"highest_filled": -7.89, "lowest_empty": -5.43}, "with_the_adsorbate_on_the_mesh": {"highest_filled": -7.2, "lowest_empty": -5.26, "shares_of_those_on_the_adsorbate": [0.06, 0.01]}}, "HSE06": {"clean_slab_over_the_whole_zone": {"highest_filled": -8.01, "lowest_empty": -4.99}, "free_adsorbate": {"highest_filled": -9.06, "lowest_empty": -4.72}, "with_the_adsorbate_on_the_mesh": {"highest_filled": -8.04, "lowest_empty": -4.96, "shares_of_those_on_the_adsorbate": [0.03, 0.01]}}}, "runs_below": "They are those on the slab with its adsorbate, and any that ran out of memory. The references' had like inputs, and are left out with their warnings. The first steps were stopped after six on purpose, which the DFT code can call a failure.", "run_times": ["search for poses with the learned potential PET-MAD-S 1.6.0 and D3 (94 atoms): 537 s on 16 vCPUs (AMD EPYC).", "r²SCAN+rVV10 first steps from several poses in the DFT code, 5 runs (94 atoms): 319 to 371 s each on 8 vCPUs (AMD EPYC).", "r²SCAN+rVV10 relaxation (94 atoms): 115 s on 8 vCPUs (AMD EPYC).", "r²SCAN+rVV10 forces at displaced structures, for vibrations, in the DFT code (94 atoms): 447 s on 8 vCPUs (AMD EPYC).", "r²SCAN+rVV10 single point, 2 runs (94 atoms): 106 to 193 s each on 8 vCPUs (AMD EPYC).", "rev-vdW-DF2 and RPBE single points (94 atoms): 44 s on 8 vCPUs (AMD EPYC).", "HSE06 single point (94 atoms): 12 s on one H200.", "ωB97M-V single point (94 atoms): 17 s on one H200."]}